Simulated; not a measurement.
{"formula": "FeSO4", "space_group": "Pnma", "property": "band gap", "method": {"name": "HSE06, without phonons or spin–orbit coupling", "program": "dft", "known_error": "In our tests on 44 magnetic insulators of 3d metals, HSE06 missed the measured gap, mostly an edge of absorption, by 0.7 eV on average, and was usually too wide."}, "notes": ["Excitations within a partly filled d shell can absorb light far below this gap.", "The remaining notes are on the crystal's structure and ground state.", "r²SCAN+U can choose the wrong magnetic order, or give one to a crystal that really has none."], "structure": {"cell": {"a": 8.752, "b": 6.8, "c": 4.808}, "sites": [["Fe", "4a", 0, 0, 0], ["S", "4c", 0.1777, 0.25, 0.4769], ["O", "4c", 0.1217, 0.25, 0.7682], ["O", "4c", 0.3488, 0.25, 0.4685], ["O", "8d", 0.1255, 0.0701, 0.3377]], "relaxed_in": "r²SCAN+U (U = 2.5 eV on Fe)", "starting_structure": "a measured one from the Crystallography Open Database"}, "values": {"band_gap_eV": 4.25, "gap_type": "direct", "valence_top_at": "Γ", "conduction_bottom_at": "Γ", "least_direct_gap_eV": 4.25, "sizes_of_the_largest_moments_within_atomic_spheres_μB": {"Fe": 3.45}}, "measured": ["Measured on FeSO4 (orthorhombic, Cmcm): ordered moment 4.1 μB (for Fe, 4.2 K).", "Measured on FeSO4 (CrVO4 type, Cmcm): ordered moment 4.1 μB (for Fe)."], "ground_state": {"method": "r²SCAN+U", "program": "dft", "energy_above_hull_meV_per_atom": 0, "band_gap_eV": 3.53, "magnetic_order": "antiferromagnetic"}, "run_times": {"this_property": ["HSE06 single point with band energies (24 atoms, 24 k-points, bands at 4 k-points, spin-polarised): 89 s on 16 vCPUs (AMD EPYC)."]}}